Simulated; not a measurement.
{"formula": "Ba9Ta2(N3)N9", "space_group": "P-1", "property": "relaxed structure and formation energy", "method": {"name": "r²SCAN", "program": "dft", "known_error": "On compounds other than oxides and halides in our tests, it missed measured formation enthalpies by 0.06 eV per atom and volumes by 1.6% on average. Its competing phases and elements may have used any of our builds. Put on one zero, their energies agreed within 0.13 meV per atom in nine of ten, but about one magnetic run in fifty ended in another state."}, "notes": ["A learned potential took the relaxation's first steps, and DFT finished it. No distortion of lower symmetry was looked for, except any that an order of spins or orbitals brings, so the crystal may be unstable against one.", "The values with spin–orbit coupling rest on a further run, with no atom moved. All the others leave it out.", "The hull is built from a list of measured and predicted phases of these elements, in the same method. Most of those were relaxed by a learned potential and then loosely by DFT, which in a few left the potential's cell as it was.", "In our tests the cohesive energies of 22 transition metals missed by 0.4 eV per atom on average, and a compound carries its elements' errors in proportion.", "A label such as Ba1 counts that element's sites, in the structure's order.", "The formation energy is relative to bcc Ba, bcc Ta and N₂ molecules.", "Our list of phases has no other structure of this formula, so none was compared.", "r²SCAN makes azides too stable beside N₂. In our tests without dispersion, 11 metal azides all came out below their measured formation enthalpies (Gray and Waddington, 1956, Proc. R. Soc. Lond. A 235, 106), by 0.5 to 1.1 eV for each N₃ group. So an azide can seem stable though the real one would release energy by giving off N₂.", "The gap in r²SCAN is typically 20 to 30% too narrow, by our tests."], "structure": {"cell": {"a": 8.075, "b": 9.689, "c": 12.735, "alpha": 76.99, "beta": 85.94, "gamma": 88.34}, "sites": [["Ba", "2i", 0.0118, 0.1652, 0.0863], ["Ba", "2i", 0.031, 0.8775, 0.3741], ["Ba", "2i", 0.0438, 0.5752, 0.2358], ["Ba", "2i", 0.2329, 0.8007, 0.6499], ["Ba", "2i", 0.2446, 0.4813, 0.4991], ["Ba", "2i", 0.3274, 0.9105, 0.1209], ["Ba", "2i", 0.4765, 0.2449, 0.1249], ["Ba", "2i", 0.4878, 0.4374, 0.7653], ["Ba", "2i", 0.4916, 0.1196, 0.6097], ["Ta", "2i", 0.2285, 0.1389, 0.84], ["Ta", "2i", 0.2375, 0.197, 0.3783], ["N", "2i", 0.0056, 0.8635, 0.116], ["N", "2i", 0.0491, 0.3227, 0.4084], ["N", "2i", 0.1787, 0.5739, 0.8868], ["N", "2i", 0.2281, 0.1216, 0.2469], ["N", "2i", 0.2319, 0.5524, 0.9728], ["N", "2i", 0.2368, 0.0305, 0.497], ["N", "2i", 0.2521, 0.2936, 0.7111], ["N", "2i", 0.2856, 0.69, 0.324], ["N", "2i", 0.2901, 0.535, 0.0572], ["N", "2i", 0.2927, 0.9559, 0.8038], ["N", "2i", 0.3569, 0.177, 0.9555], ["N", "2i", 0.4447, 0.2985, 0.378]], "relaxed_in": "r²SCAN", "before_relaxation": {"source": "a calculated one from the Alexandria database", "space_group": "P-1", "cell": {"a": 8.175, "b": 9.835, "c": 12.867, "alpha": 76.77, "beta": 85.88, "gamma": 88.41}, "sites": [["Ba", "2i", 0.0108, 0.1614, 0.0871], ["Ba", "2i", 0.0309, 0.8761, 0.376], ["Ba", "2i", 0.0406, 0.5749, 0.2339], ["Ba", "2i", 0.2337, 0.8, 0.65], ["Ba", "2i", 0.2446, 0.4748, 0.4954], ["Ba", "2i", 0.3264, 0.9089, 0.1222], ["Ba", "2i", 0.4763, 0.242, 0.1246], ["Ba", "2i", 0.4856, 0.437, 0.7659], ["Ba", "2i", 0.4892, 0.1197, 0.6096], ["Ta", "2i", 0.2291, 0.1396, 0.8391], ["Ta", "2i", 0.2383, 0.1941, 0.3768], ["N", "2i", 0.004, 0.8632, 0.1159], ["N", "2i", 0.0506, 0.319, 0.4058], ["N", "2i", 0.1814, 0.5783, 0.8886], ["N", "2i", 0.23, 0.1169, 0.2468], ["N", "2i", 0.2338, 0.5521, 0.975], ["N", "2i", 0.2387, 0.0295, 0.4967], ["N", "2i", 0.2514, 0.2943, 0.71], ["N", "2i", 0.2821, 0.6897, 0.322], ["N", "2i", 0.2904, 0.529, 0.0601], ["N", "2i", 0.2918, 0.9584, 0.8019], ["N", "2i", 0.3588, 0.1769, 0.9535], ["N", "2i", 0.4429, 0.298, 0.3759]]}}, "values": {"formation_energy_eV_per_atom": -0.96, "energy_above_hull_meV_per_atom": 44, "cohesive_energy_eV_per_atom": 4.95, "band_gap_eV": 1.53, "gap_is_direct": false, "least_direct_gap_eV": 1.54, "density_g_per_cm3": 6.06, "volume_Å3_per_atom": 21.05, "magnetic_order": "none", "formation_energy_with_spin_orbit_eV_per_atom": -0.96, "band_gap_with_spin_orbit_eV": 1.52, "least_direct_gap_with_spin_orbit_eV": 1.53, "dimensions_of_bonding": 3, "is_polar": false, "nearest_neighbours_Å": {"N–N": 1.18, "Ta–N": 1.93, "Ba–N": 2.52}, "neighbours": {"Ba1": "7 N at 2.67 to 3.30 Å [1 more N at 3.94 Å]", "Ba2": "7 N at 2.84 to 3.34 Å [1 more N at 3.68 Å]", "Ba3": "6 N at 2.70 to 3.05 Å [1 more N at 3.63 Å]", "Ba4": "5 N (4 at 2.61 to 2.82 and 1 at 3.32 Å) [1 more N at 3.97 Å]", "Ba5": "5 N at 2.66 to 3.31 Å [1 more N at 3.96 Å]", "Ba6": "5 N at 2.66 to 2.97 Å [1 more N at 3.63 Å]", "Ba7": "8 N (3 at 2.59 to 2.70 and 5 at 3.11 to 3.37 Å) [1 more N at 3.76 Å]", "Ba8": "6 N at 2.52 to 3.25 Å [1 more N at 3.59 Å]", "Ba9": "7 N (6 at 2.85 to 3.11 and 1 at 3.50 Å) [1 more N at 4.04 Å]", "Ta1 and Ta2": "4 N at 1.93 to 1.99 Å [TaN₄ tetrahedron, angles 105 to 116°]", "N1 and N4": "1 Ta at 1.93 to 1.98 Å and 5 Ba (4 at 2.59 to 2.98 and 1 at 3.34 to 3.50 Å)", "N2, N6, N7 and N11": "1 Ta at 1.95 to 1.99 Å and 5 Ba at 2.61 to 3.31 Å", "N3": "1 N at 1.18 Å and 5 Ba at 2.99 to 3.32 Å", "N5": "2 N at 1.18 Å (177° apart) and 2 Ba at 3.11 and 3.30 Å", "N8": "6 Ba at 2.52 to 2.97 Å", "N9": "1 N at 1.18 Å and 4 Ba at 3.00 to 3.30 Å", "N10": "1 Ta at 1.98 Å and 4 Ba at 2.70 to 3.00 Å", "N12": "1 Ta at 1.96 Å and 5 Ba at 2.78 to 3.37 Å"}, "shortest_distances_of_other_pairs_Å": {"Ba–Ta": 3.45, "Ba–Ba": 3.48}, "lowest_mixture_of_other_formulas": [{"formula": "Ba2TaN3", "space_group": "C2/c", "share_of_atoms": 0.522, "formation_energy_eV_per_atom": -1.321, "structure_is_from": "the Materials Project"}, {"formula": "BaN2", "space_group": "C2/c", "share_of_atoms": 0.284, "formation_energy_eV_per_atom": -0.68, "structure_is_from": "the Materials Project"}, {"formula": "Ba12N7", "space_group": "P2/m", "share_of_atoms": 0.194, "formation_energy_eV_per_atom": -0.624, "structure_is_from": "our own calculations"}], "energy_above_that_mixture_meV_per_atom": 44}, "notes_on_the_results": {"notes": ["Through its 5 to 8 N, each Ba shares faces with 0 to 3 Ba, edges with 4 to 8 Ba and 0 to 3 Ta, and corners with 4 to 10 Ba and 0 to 4 Ta. Through its 4 N, Ta1 shares edges with 6 Ba, and corners with 7 Ba. Through its 4 N, Ta2 shares edges with 6 Ba, and corners with 8 Ba.", "The relaxed crystal is itself among the listed phases, one from the Materials Project, and the Materials Project or the COD lists a sample in its space group.", "No moments survive from a start with parallel spins.", "The band gap is indirect, from a point near k = (0.13, 0.28, 0.43) to the zone-boundary point k = (0, 0.5, 0.5). At their nearest, the two edges' k-points lie 0.18 Å⁻¹ apart. The least direct gap lies at a point near k = (0.07, 0.29, 0.33). Here k is in the reciprocal axes of the conventional cell."]}, "run_times": {"relaxation_and_ground_state": ["The learned potential PET-MAD, first guess at the structure, which DFT may not use (46 atoms): 17 s on 4 vCPUs (Intel Xeon).", "r²SCAN single point, 3 runs (46 atoms): from 7 s (8 k-points) to 57 s (48 k-points) on 16 vCPUs, summing to 78 s.", "r²SCAN relaxation (46 atoms, 12 k-points, 11 steps): 51 s on 16 vCPUs (Intel Xeon).", "r²SCAN single point with band energies, 3 runs (46 atoms, 12 k-points): from 20 s (bands at 30 k-points) to 51 s (bands at 84 k-points) on 16 vCPUs, summing to 2.0 min.", "r²SCAN+SOC single point with band energies (46 atoms, 8 k-points, bands at 15 k-points): 45 s on 16 vCPUs (AMD EPYC).", "Together these used 79 vCPU-minutes."]}}